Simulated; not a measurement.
{"series": "Guests making the same hops into vacancies of amorphous Ru₄₆W₂₈N₂₆, in which only the guest changes", "guest": "Y", "host": "amorphous Ru₄₆W₂₈N₂₆", "what": "One Y atom on a site of Ru or W, hopping into a vacancy of that site's element beside it. A real glass needn't diffuse by vacancies, which can close up, above all when it's warm.", "method": "Plane-wave PAW DFT in our DFT code, in neutral cells at the host's own lattice, with a Gaussian smearing of 0.1 eV and no vibrational terms. r²SCAN relaxed the atoms to about 0.025 eV/Å, and ran climbing-image elastic bands to 0.06, at the one k-point (¼, ¼, ¼) and without the program's default test that a top has only one unstable direction. Its energies are single points with a search for lower electronic states, on a shifted 2×2×2 mesh, with a smooth cutoff centred on 510 eV, and are extrapolated to no smearing. PBEsol and RPBE have the same structures, scaled to the host's volume in that functional, with no relaxation or search of their own, so a very low barrier can come out negative. They start from r²SCAN's state, or for a foreign guest from V to Ni afresh, with a moment on it.", "search": "The learned potential PET-MAD-S 1.6 tried 24 random vacancies, each with up to three of its nearest like atoms. 22 stayed open at both ends of a hop with a barrier, and each took its easiest such hop. r²SCAN ran 12 of them for the host's own atom, and these are among those that it confirmed. So they aren't a fair sample of all its sites, and probably favour that atom over a guest. A guest starts from that atom's band. The potential also relaxed three bowed paths for it, and r²SCAN ran the lowest that went another way, if that was about as low. Other neighbours' hops, and the vacancy's way back round the guest, weren't tried.", "definitions": "The substitution energy is that of exchanging a host atom for the guest, with both elements as reservoirs. It and the binding count from any lower state to which the host relaxed once its atom was put back (host_settled_by_eV). A vacancy's formation energy is against its own element too. The binding is positive where the guest makes the vacancy cheaper to form. The barrier is the path's top over its start. The activation over the host's own atom is the guest's barrier, less that atom's on the same hop and less the binding. An element's reference is its crystal, relaxed in each functional: hexagonal close-packed Y (μB an atom: 0.7 in r²SCAN, though the real metal is no magnet); hexagonal close-packed Ru; body-centred cubic W. A rate is (kT/h) exp(−barrier/kT), with that prefactor assumed, for a guest that is already at the start. It ignores the hop back, and so is no rate of diffusion. Neighbours lie within 0.45 Å of the sum of the two covalent radii. Charges and volumes are Bader's, and are null where the program warned of unstable basins at or beside the guest, and for Be, whose charges proved erratic. Moments are Hirshfeld's, and in a host that is otherwise no magnet a small one on the cell alone may be an artefact. atoms_near lists those within 3.6 Å of the guest, by their x, y and z from it in Å. band is at the one k-point, and gives each image's distance of the guest from its start in Å, and its energy in eV. Of the other bands, an unfinished one was usually stopped as too high, so its top is no saddle, and one to no well ends under 0.05 eV below its top. band's_warnings are the program's own codes. estimated_change_at_a_relaxed_volume_eV comes from the pressures and the bulk modulus, and isn't included in any value.", "lab_check": "This sort of host hasn't been checked. In metallic glasses, changes between guests in the main method's mean activation over the host's own atom missed those in measured activation energies of diffusion by 105% of their size.", "known_errors": "Sites differ, and one guest's barriers in one host scatter by a median 60% of their mean. A missed path leaves a barrier too high. Twice as many bowed paths from another seed moved 48 barriers by a mean of 0.000 eV (0.0% of their mean size). Going from the one k-point to the mesh moved 1309 barriers of voids and vacancies by a mean of 0.05 eV (5% of their mean size), and a 3×3×3 mesh then moved 16 voids' barriers by a mean of 0.02 eV (1% of their mean size). VASP's r²SCAN, on the same structures, differed from 23 barriers by a mean of 0.005 eV (0.5% of their mean size). The test of a top's order left 13 voids' barriers unchanged, 12 of them in metallic glasses. Three more, in trial cells of nitrides, gave no comparison, as the repeat found a lower start. No larger cell was tried.", "the_host": {"cells": "3 periodic cells with no surface, chosen from four or five for a low energy and no strong Bragg peak, though so small a cell can be partly ordered or demixed. Learned potentials quenched them from the melt (NEP89, under 1 GPa, at about 9 and 30 K/ps; PET-MAD-S 1.6 at about 200 K/ps), with springs to keep hot anions from pairing. The learned PET-MAD-S 1.6 annealed each briefly and kept whichever of 400 or more local disturbances, swaps of unlike atoms among them, lowered it, and r²SCAN relaxed it to about zero stress. Such a glass can still settle further, and a deposited film can be more porous, less pure or crystalline.", "atoms_in_a_cell": {"N": 28, "Ru": 50, "W": 30}, "in_r²SCAN_without_spin": {"density_g_cm3": 13.04, "one_cell's_rough_bulk_modulus_GPa": 260, "states_at_the_Fermi_level_per_eV_and_atom": 0.58, "mean_Bader_charges_e": {"N": -1.32, "Ru": -0.07, "W": 1.34}}}, "over_the_hops": {"on_Ru_sites": {"substitution_energy_eV": {"count": 2, "mean": {"r²SCAN": -0.37, "PBEsol": -0.33, "RPBE": -0.34}, "r²SCAN's_range": [-1.0, 0.26], "r²SCAN's_standard_error": 0.63, "methods'_agreement_beyond_0.05_eV": {"on_each_member's_sign": {"agree": 2, "disagree": 0}, "on_each_pair's_order": {"agree": 1, "disagree": 0}}}, "binding_to_the_vacancy_eV": null, "barrier_eV": {"count": 1, "mean": {"r²SCAN": 0.45, "PBEsol": 0.4, "RPBE": 0.36}, "methods'_agreement_beyond_0.05_eV": {"on_each_member's_sign": {"agree": 1, "disagree": 0}}}, "activation_over_the_host's_own_atom_eV": null}, "on_W_sites": {"substitution_energy_eV": {"count": 2, "mean": {"r²SCAN": -1.45, "PBEsol": -1.17, "RPBE": -1.22}, "r²SCAN's_range": [-1.57, -1.34], "r²SCAN's_standard_error": 0.11, "methods'_agreement_beyond_0.05_eV": {"on_each_member's_sign": {"agree": 2, "disagree": 0}, "on_each_pair's_order": {"agree": 0, "disagree": 0, "too_close_to_tell": 1}}}, "binding_to_the_vacancy_eV": null, "barrier_eV": null, "activation_over_the_host's_own_atom_eV": null}}, "hops": [{"hop": 1, "cell": 1, "between_sites_of": "W", "no_barrier": "The guest hardly rests at its start, as its path rises by under 0.05 eV, on the band or in the single points.", "no_binding": "The pair falls from its start with hardly any barrier, so that is no resting place.", "substitution_energy_eV": {"r²SCAN": -1.57, "PBEsol": -1.18, "RPBE": -1.29}, "barrier_of_the_host's_own_atom_eV": {"r²SCAN": 1.16, "PBEsol": 1.02, "RPBE": 1.23}, "vacancy's_formation_energy_with_no_guest_eV": {"PBEsol": 1.94, "RPBE": 1.07}, "host_settled_by_eV": {"r²SCAN": 0.04}, "in_r²SCAN": {"with_no_vacancy": {"distance_from_the_site_Å": 0.4, "neighbours": {"N": {"count": 2, "shortest_Å": 2.17, "mean_Å": 2.24}, "Ru": {"count": 10, "shortest_Å": 2.77, "mean_Å": 3.08}, "W": {"count": 3, "shortest_Å": 3.08, "mean_Å": 3.38}}, "charge_e": 1.76, "volume_Å³": 13.1, "moment_μB": 0.0}, "at_the_start": {"neighbours": {"N": {"count": 2, "shortest_Å": 2.25, "mean_Å": 2.29}, "Ru": {"count": 9, "shortest_Å": 2.92, "mean_Å": 3.21}, "W": {"count": 3, "shortest_Å": 2.94, "mean_Å": 3.26}}, "charge_e": 1.79, "volume_Å³": 14.9, "moment_μB": 0.0}}}, {"hop": 2, "cell": 1, "between_sites_of": "W", "no_barrier": "The guest hardly rests at its start, as its path rises by under 0.05 eV, on the band or in the single points.", "no_binding": "The pair falls from its start with hardly any barrier, so that is no resting place.", "substitution_energy_eV": {"r²SCAN": -1.34, "PBEsol": -1.16, "RPBE": -1.15}, "barrier_of_the_host's_own_atom_eV": {"r²SCAN": 1.44, "RPBE": 1.39}, "in_r²SCAN": {"with_no_vacancy": {"distance_from_the_site_Å": 0.3, "neighbours": {"N": {"count": 3, "shortest_Å": 2.29, "mean_Å": 2.34}, "Ru": {"count": 9, "shortest_Å": 2.81, "mean_Å": 3.03}, "W": {"count": 5, "shortest_Å": 3.03, "mean_Å": 3.23}}, "charge_e": 1.74, "volume_Å³": 11.9, "moment_μB": 0.0}, "at_the_start": {"neighbours": {"N": {"count": 3, "shortest_Å": 2.14, "mean_Å": 2.24}, "Ru": {"count": 8, "shortest_Å": 2.89, "mean_Å": 3.11}, "W": {"count": 5, "shortest_Å": 3.16, "mean_Å": 3.48}}, "charge_e": 1.86, "volume_Å³": 12.7, "moment_μB": 0.0}}}, {"hop": 3, "cell": 2, "between_sites_of": "Ru", "no_barrier": "From both sites the guest relaxed to within 1 Å of one place, so it makes no hop between them.", "no_binding": "The guest's places with and without the vacancy are 1.7 Å apart, so the difference between two sites might count as binding.", "doubts": ["At the start, the guest lies over 1 Å from its place in the hop of the host's own atom."], "substitution_energy_eV": {"r²SCAN": 0.26, "PBEsol": 0.36, "RPBE": 0.24}, "barrier_of_the_host's_own_atom_eV": {"r²SCAN": 1.18, "PBEsol": 1.12, "RPBE": 1.26}, "vacancy's_formation_energy_with_no_guest_eV": {"r²SCAN": 0.17, "PBEsol": 0.48, "RPBE": 0.08}, "in_r²SCAN": {"with_no_vacancy": {"distance_from_the_site_Å": 0.4, "neighbours": {"N": {"count": 1, "shortest_Å": 2.17, "mean_Å": 2.17}, "Ru": {"count": 11, "shortest_Å": 2.65, "mean_Å": 3.08}, "W": {"count": 4, "shortest_Å": 2.91, "mean_Å": 3.17}}, "charge_e": 1.58, "volume_Å³": 12.3, "moment_μB": 0.0}, "at_the_start": {"neighbours": {"N": {"count": 3, "shortest_Å": 2.21, "mean_Å": 2.45}, "Ru": {"count": 7, "shortest_Å": 2.8, "mean_Å": 3.06}, "W": {"count": 5, "shortest_Å": 3.05, "mean_Å": 3.36}}, "charge_e": 1.78, "volume_Å³": 13.2, "moment_μB": 0.0}}}, {"hop": 4, "cell": 3, "between_sites_of": "Ru", "no_binding": "Beside the vacancy the guest led to an arrangement that is lower for the host's own atom too, and that gain would count as binding.", "doubts": ["Some of these results are doubtful; see the notes after them."], "barrier_eV": {"r²SCAN": 0.45, "PBEsol": 0.4, "RPBE": 0.36}, "end_over_start_eV": {"r²SCAN": 0.18, "PBEsol": 0.06, "RPBE": 0.08}, "substitution_energy_eV": {"r²SCAN": -1.0, "PBEsol": -1.02, "RPBE": -0.92}, "barrier_of_the_host's_own_atom_eV": {"r²SCAN": 0.61, "PBEsol": 0.64, "RPBE": 0.46}, "log10_of_the_hop's_rate_per_s": {"100 °C": {"r²SCAN": 6.8, "PBEsol": 7.5, "RPBE": 8.0, "spread": 1.2}, "400 °C": {"r²SCAN": 9.8, "PBEsol": 10.1, "RPBE": 10.5, "spread": 0.7}}, "host_settled_by_eV": {"r²SCAN": 0.34}, "in_r²SCAN": {"with_no_vacancy": {"distance_from_the_site_Å": 0.3, "neighbours": {"N": {"count": 2, "shortest_Å": 2.22, "mean_Å": 2.29}, "Ru": {"count": 7, "mean_Å": 3.0}, "W": {"count": 6, "shortest_Å": 2.9, "mean_Å": 3.23}}, "charge_e": 1.61, "volume_Å³": 12.3, "moment_μB": 0.0}, "at_the_start": {"neighbours": {"N": {"count": 3, "shortest_Å": 2.28, "mean_Å": 2.33}, "Ru": {"count": 7, "shortest_Å": 2.6, "mean_Å": 3.19}, "W": {"count": 7, "shortest_Å": 2.93, "mean_Å": 3.35}}, "charge_e": 1.74, "volume_Å³": 12.9, "moment_μB": 0.0, "atoms_near": "N -1.94 -1.16 0.33; N -0.58 -0.64 -2.20; N 0.75 -1.26 1.85; Ru -0.26 2.58 -0.16; Ru 2.61 -0.48 -1.17; W -2.50 -0.16 -1.52; Ru 2.21 1.85 0.55; W -1.03 -2.11 1.98; W 2.59 -0.45 1.71; Ru 0.85 -2.23 -2.05; W 1.52 -2.87 0.60; W 1.84 2.04 -1.98; Ru -2.71 -0.27 2.08"}, "at_the_top": {"neighbours": {"N": {"count": 2, "shortest_Å": 2.29, "mean_Å": 2.3}, "Ru": {"count": 7, "shortest_Å": 2.56, "mean_Å": 3.16}, "W": {"count": 8, "shortest_Å": 2.91, "mean_Å": 3.43}}, "charge_e": 1.71, "volume_Å³": 13.2, "moment_μB": 0.0}, "moving_most_across_the_top": "the guest", "at_the_end": {"neighbours": {"N": {"count": 2, "shortest_Å": 2.32, "mean_Å": 2.37}, "Ru": {"count": 7, "shortest_Å": 2.61, "mean_Å": 3.04}, "W": {"count": 7, "shortest_Å": 2.93, "mean_Å": 3.3}}, "charge_e": 1.65, "volume_Å³": 12.9, "moment_μB": 0.0}, "jump_Å": 1.45, "neighbours_left_behind": 6, "other_atoms_that_moved_over_1_Å": [], "band": [[0.0, 0.0], [0.2, 0.08], [0.6, 0.28], [0.9, 0.39], [1.2, 0.36], [1.4, 0.31], [1.4, 0.18]], "moved_with_spin": false, "rise_in_the_cell's_pressure_from_start_to_top_GPa": -0.01, "estimated_change_at_a_relaxed_volume_eV": {"barrier": 0.0}}, "notes_on_the_results": {"doubts": ["The host settled by 0.3 eV around this guest, so its cell is no longer quite the one that other guests met."]}}], "run_times": ["r²SCAN relaxations and elastic bands in our DFT code, for a hop into a vacancy, 3 runs (107 atoms): 35 to 79 s each on one H200.", "searches for lower electronic states, and single points in r²SCAN, PBEsol and RPBE, in our DFT code, 6 runs (107 to 108 atoms): 39 to 167 s each on one H200.", "a search for paths on the learned potential PET-MAD-S 1.6, 4 runs (107 atoms): 50 to 717 s each on 4 vCPUs (AMD EPYC).", "r²SCAN relaxations and elastic bands in our DFT code, for a hop into a vacancy, 5 runs (107 atoms): 35 to 243 s each on one H100.", "searches for lower electronic states, and single points in r²SCAN, PBEsol and RPBE, in our DFT code, 11 runs (107 to 108 atoms): 40 to 117 s each on one H100.", "r²SCAN relaxations in our DFT code, of a guest on the host's site, 4 runs (108 atoms): 216 to 590 s each on 8 vCPUs (AMD EPYC 9755).", "r²SCAN relaxation of an element's crystal in our DFT code, 3 runs (1 to 2 atoms): 9 to 22 s each on 8 vCPUs (AMD EPYC).", "PBEsol relaxation of an element's crystal in our DFT code, 3 runs (1 to 2 atoms): 7 to 14 s each on 8 vCPUs (AMD EPYC).", "RPBE relaxation of an element's crystal in our DFT code, 3 runs (1 to 2 atoms): 8 to 13 s each on 8 vCPUs (AMD EPYC)."]}